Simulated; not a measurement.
{"formula": "Na3ScCl6", "space_group": "P2_1/c", "property": "large polarons", "method": {"name": "r²SCAN, by Fröhlich's model and Feynman's solution of it, from the band masses, the Born charges and the vibrations at Γ", "program": "dft", "known_error": "In our tests on six simple semiconductors and halides, the electrons' coupling lay within 20% of the value that follows from measurements in five (listed by Devreese, arXiv:cond-mat/0004497) and was half of it in CuCl (whose measured phonon we took from memory), and holes, edges of d or f bands and compounds of Pb, Bi or Po weren't tested."}, "notes": ["Masses are in electron masses, at the polar phonons' energy from each band edge, and α is the Fröhlich coupling. The model leaves out short-range forces, which can trap a carrier whatever its α.", "Here k is in the reciprocal vectors of the cell that is given.", "The remaining notes are on the crystal's structure and ground state.", "The gap of a halide in r²SCAN is typically 25 to 35% too narrow, by our tests."], "caution": "Some of these results are doubtful; see the notes after them.", "structure": {"cell": {"a": 6.653, "b": 7.142, "c": 11.884, "beta": 123.66}, "sites": [["Na", "2a", 0, 0, 0], ["Na", "4e", 0.2127, 0.086, 0.7455], ["Sc", "2d", 0.5, 0, 0.5], ["Cl", "4e", 0.1306, 0.1774, 0.4354], ["Cl", "4e", 0.2601, 0.7036, 0.4255], ["Cl", "4e", 0.4037, 0.0531, 0.2665]], "relaxed_in": "r²SCAN", "starting_structure": "a calculated one from the Materials Project"}, "values": {"electron_frohlich_coupling": null, "electron_polaron_binding_meV": null, "electron_polaron_mass_m_e": null, "hole_frohlich_coupling": null, "hole_polaron_binding_meV": null, "hole_polaron_mass_m_e": null, "mean_longitudinal_polar_phonon_meV": 27}, "ground_state": {"method": "r²SCAN", "program": "dft", "energy_above_hull_meV_per_atom": 0, "magnetic_order": "none"}, "notes_on_the_results": {"notes": ["ε∞ is 2.79 and ε₀ is 10.0, and 1/ε∞ − 1/ε₀, as a mean over directions, is 0.252. The longitudinal polar modes that screen most lie between 11 and 44 meV. One mean stands for them only roughly.", "Electrons, at the zone-boundary point k = (0.5, 0, 0): the conductivity mass is 5.7, and α uses ⟨√m⟩² = 6.3. Summed over the polar modes, α is 15.20, and with a mean phonon of 26 meV the length √(ħ/2mω) is 4.8 Å. The polaron is bound by 723 meV, and its mass is 11000. With the band's anisotropy, the coupling is taken to add to the polaron's mass as α = 18.38 would in a round band. The polaron's binding and mass are unsure, since so strongly coupled a carrier may well trap itself and hop, which a large polaron's model doesn't describe. None of these numbers for the electrons counts as a value, since in r²SCAN another valley at Γ, or a flat stretch of the band, lies within 0.05 eV of their edge, and the model leaves that out.", "Holes, at Γ: the conductivity mass is 2.6, and α uses ⟨√m⟩² = 4.0. Summed over the polar modes, α is 11.23, and with a mean phonon of 28 meV the length √(ħ/2mω) is 5.9 Å. The polaron is bound by 452 meV, and its mass is 15000. With the band's anisotropy, the coupling is taken to add to the polaron's mass as α = 23.91 would in a round band. By direction and band, the masses run from about 0.69 to 10 or more, so one mass stands for them only roughly. The polaron's binding and mass are unsure, since so strongly coupled a carrier may well trap itself and hop, which a large polaron's model doesn't describe. None of these numbers for the holes counts as a value, since in r²SCAN another valley at a point near k = (0.02, 0, −0.5), or a flat stretch of the band, lies within 0.05 eV of their edge, and the model leaves that out."]}, "run_times": {"this_property": ["r²SCAN DFPT Γ-point phonons, permittivity and Born charges with their ground state (20 atoms, 24 k-points, further k-points of its own for the field's response): 45 s on 16 vCPUs (AMD EPYC).", "r²SCAN single point with band energies, 4 runs (20 atoms, 24 k-points): from 6 s (bands at 15 k-points) to 16 s (bands at 105 k-points) on 16 vCPUs (AMD EPYC), summing to 44 s.", "r²SCAN single point with band energies, 4 runs (20 atoms, 24 k-points): from 13 s to 16 s (both of those: bands at 10 k-points) on 4 vCPUs (AMD EPYC), summing to 58 s.", "Together these used 28 vCPU-minutes."]}}